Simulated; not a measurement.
{"formula": "K2Mn(SeO3)2", "space_group": "R-3m", "property": "effective masses", "method": {"name": "r²SCAN+U without spin–orbit coupling or phonons, as the bare bands' conductivity masses, averaged over each edge's carriers at 300 K", "program": "The DFT code and BoltzTraP2 26.3.1", "known_error": "We have no test on magnets, whose masses depend strongly on the functional and the U."}, "notes": ["A carrier's mass is the harmonic mean over directions.", "The distance to the next band is the least at one k-point, among the states within 0.1 eV of the edge.", "The masses are averaged over magnetic domains.", "The moments are held in their order, which a real crystal may have lost at 300 K. Another order, even of nearly the same energy, can halve or double a heavy mass.", "These masses can depend strongly on the U, and with the same U two codes differed by a quarter in one of our tests. Real carriers in such a crystal may hop as small polarons, which are left out.", "The remaining notes are on the crystal's structure and ground state.", "In our tests on oxides of divalent Mn or Ni, the gap in r²SCAN with a U was mostly too narrow, by up to 1.8 eV.", "r²SCAN+U can choose the wrong magnetic order, or give one to a crystal that really has none."], "structure": {"cell": {"a": 5.619, "c": 18.651}, "sites": [["K", "6c", 0, 0, 0.1951], ["Mn", "3a", 0, 0, 0], ["Se", "6c", 0, 0, 0.3721], ["O", "18h", 0.1588, 0.8412, 0.59]], "relaxed_in": "r²SCAN+U (U = 1.7 eV on Mn)", "starting_structure": "a measured one from the Crystallography Open Database"}, "values": {"electron_mass_mₑ": 2.9, "electron_masses_by_direction_mₑ": {"in the ab plane": 2.0, "along c": 19}, "electron_density_of_states_mass_mₑ": 8.7, "effective_density_of_conduction_states_at_300_K_per_cm3": 6.5e+20, "distance_to_the_next_conduction_band_of_its_spin_eV": 0.03, "hole_mass_mₑ": 2.3, "hole_masses_by_direction_mₑ": {"in the ab plane": 1.7, "along c": 10}, "hole_density_of_states_mass_mₑ": 4.9, "effective_density_of_valence_states_at_300_K_per_cm3": 2.8e+20, "distance_to_the_next_valence_band_of_its_spin_eV": 0.24}, "ground_state": {"method": "r²SCAN+U", "program": "dft", "energy_above_hull_meV_per_atom": 0, "magnetic_order": "antiferromagnetic"}, "notes_on_the_results": {"notes": ["The magnetic cell is twice as large as the crystal's primitive cell. That folds the bands, so the next band can be the same one, brought from another wavevector."]}, "run_times": {"this_property": ["r²SCAN+U single point with band energies, 6 runs (22 atoms, 144 k-points, spin-polarised): from 25 s (bands at 1 k-point) to 1.8 min (bands at 320 k-points) on 16 vCPUs (AMD EPYC), summing to 7.3 min.", "BoltzTraP2, band interpolation and Boltzmann transport (22 atoms, 14 bands, 561 irreducible k-points): 10 s on 4 vCPUs (AMD EPYC).", "Together these used 2.0 vCPU-hours."]}}